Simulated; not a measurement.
{"formula": "Hf3Zn4Al2", "space_group": "C2/m", "property": "optical response and colour of a metal", "method": {"name": "r²SCAN", "program": "dft", "known_error": "In our tests on 21 metals, its reflectance near 633 nm missed the measured one by 4 percentage points in the median, but by 19 to 28 in copper, TiN and AuAl₂, and in an earlier test by 38 in VN."}, "notes": ["The spectrum is that of independent particles, without local fields or spin–orbit coupling. The free electrons' damping isn't calculated, but taken as 0.1 eV. The transitions between bands are smeared by 0.1 eV, and their lifetimes, which would smooth peaks and dips, are left out.", "A reflectance is a flat surface's at normal incidence, and the colour is that of its mirror reflection in daylight. They and ε are means over polarisations. The film is free-standing and has that mean ε, and the sunlight is AM1.5G. The sphere is far smaller than the wavelength, and a value for a range is a mean over photon energy. The dip is the lowest clear local minimum from 390 to 750 nm, and its place is only rough.", "The lowest plasmon is taken as the first energy at which ε₁ rises through zero with an ε₂ under 2, or under 5 if that zero is sharp. The strongest peak of energy loss can lie far higher. Over 8 eV ε₁ often grazes zero, so the plasmon can be many eV wide, and another zero could have counted. Its energy hasn't been tested against measurement."], "values": {"unscreened_plasma_energy_of_free_electrons_eV": 4.03, "least_unscreened_plasma_energy_over_polarisations_eV": 3.28, "polarisation_of_plasmon_and_onset": "in the direction in which the crystal conducts best", "lowest_plasmon_eV": 16.38, "interband_onset_eV": null, "reflectance_percent": {"450 nm": 43, "550 nm": 47, "633 nm": 50, "650 nm": 50}, "permittivity_at_633_nm": {"ε1": 3.3, "ε2": 18}, "dip_in_reflectance": {"wavelength_nm": 420, "reflectance_percent": 43}, "interband_ε2": {"0.5 eV": 23, "0.75 eV": 23, "1 eV": 25, "1.25 eV": 25, "1.5 eV": 21, "2 eV": 18, "3 eV": 14, "5 eV": 12}, "colour_CIELAB": {"L*": 74, "a*": 2, "b*": 5, "C*": 5}, "sunlight_absorbed_by_an_opaque_piece_percent": 48, "daylight_through_a_10_nm_film_percent": 28, "width_of_hyperbolic_range_eV": 0.0, "absorption_of_a_small_sphere_in_water_um2_per_um3": {"400 to 700 nm": 14, "700 to 1350 nm": 5.6}, "mean_interband_ε2_from_800_to_2500_nm": 24}, "structure": {"cell": {"a": 9.748, "b": 4.3, "c": 8.083, "beta": 116.94}, "sites": [["Hf", "2a", 0, 0, 0], ["Hf", "4i", 0.3342, 0, 0.332], ["Zn", "4i", 0.0586, 0, 0.3937], ["Zn", "4i", 0.2802, 0, 0.9492], ["Al", "4i", 0.3883, 0, 0.7222]], "relaxed_in": "r²SCAN", "starting_structure": "a calculated one from the Alexandria database"}, "ground_state": {"method": "r²SCAN", "program": "dft", "energy_above_hull_meV_per_atom": 11, "magnetic_order": "none"}, "notes_on_the_results": {"notes": ["The free electrons' plasma energy is 4.03 eV (5.2 at 51° from a, 3.4 at 24° from c and 3.3 along b). The plasmon is given for light polarised in the direction in which the crystal conducts best. That polarisation's ε₁ first rises through zero at 2.33 eV, but with an ε₂ of 12 that is too damped to count as a plasmon. The lowest zero that is sharp, or has little loss, is the plasmon at 16.38 eV.", "For light polarised in the direction in which the crystal conducts best, the ε₂ of the transitions between bands is already over 1 at 0.3 eV, the lowest energy that is looked at, so no onset is given. A clear window, in which it stays under 1 just above the plasmon, is looked for only where the plasmon lies under 5 eV.", "At 633 nm, by axis, ε is −2.6 + 17i at 50° from a, 6.0 + 19i along b and 6.4 + 19i at 23° from c. Depending on the polarisation, the reflectance runs from 48 to 54%, a contrast of 6 points.", "The absorption of a small sphere of it in water has no strong, clear peak between 0.5 and 5 eV, but rises to 44 μm² per μm³ by 5 eV. The sphere's plasmon needs ε₁ near −3.5 and a small ε₂.", "From 0.66 eV to 2.33 eV, ε₁ is negative for one polarisation and positive for another, and that is the widest of several such stretches. But to count as hyperbolic it has to be larger in size than ε₂ in both, and no such range is 0.05 eV wide. Within that stretch it comes nearest at 0.92 eV, where ε is −12 + 28i at 49° from a and 10 + 24i at 22° from c."]}, "run_times": {"this_property": ["r²SCAN single point with independent-particle optics (9 atoms, 400 k-points, 200-point k-mesh for the optics, 128 bands, k·p interpolation between the k-points): 1.9 min on 4 vCPUs (AMD EPYC)."]}}